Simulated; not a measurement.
{"formula": "BiGe2Te4", "space_group": "Cmcm", "property": "optical response and colour of a metal", "method": {"name": "r²SCAN+rVV10", "program": "dft", "known_error": "In our tests on 21 metals, its reflectance near 633 nm missed the measured one by 4 percentage points in the median, but by 19 to 28 in copper, TiN and AuAl₂, and in an earlier test by 38 in VN."}, "notes": ["The spectrum is that of independent particles, without local fields or spin–orbit coupling. The free electrons' damping isn't calculated, but taken as 0.1 eV. The transitions between bands are smeared by 0.1 eV, and their lifetimes, which would smooth peaks and dips, are left out.", "A reflectance is a flat surface's at normal incidence, and the colour is that of its mirror reflection in daylight. They and ε are means over polarisations. The film is free-standing and has that mean ε, and the sunlight is AM1.5G. The sphere is far smaller than the wavelength, and a value for a range is a mean over photon energy.", "The lowest plasmon is taken as the first energy at which ε₁ rises through zero with an ε₂ under 2, or under 5 if that zero is sharp. The strongest peak of energy loss can lie far higher. Over 8 eV ε₁ often grazes zero, so the plasmon can be many eV wide, and another zero could have counted. Its energy hasn't been tested against measurement."], "values": {"unscreened_plasma_energy_of_free_electrons_eV": 2.72, "least_unscreened_plasma_energy_over_polarisations_eV": 2.17, "polarisation_of_plasmon_and_onset": "along c", "lowest_plasmon_eV": 16.94, "interband_onset_eV": null, "reflectance_percent": {"450 nm": 65, "550 nm": 66, "633 nm": 66, "650 nm": 66}, "permittivity_at_633_nm": {"ε1": -7.6, "ε2": 39}, "interband_ε2": {"0.5 eV": 38, "0.75 eV": 34, "1 eV": 41, "1.25 eV": 42, "1.5 eV": 48, "2 eV": 37, "3 eV": 15, "5 eV": 4.7}, "plasmonic_quality_−ε1/ε2_at_633_nm": 0.19, "colour_CIELAB": {"L*": 85, "a*": 0, "b*": 1, "C*": 1}, "sunlight_absorbed_by_an_opaque_piece_percent": 36, "daylight_through_a_10_nm_film_percent": 13, "width_of_hyperbolic_range_eV": 0.0, "absorption_of_a_small_sphere_in_water_um2_per_um3": {"400 to 700 nm": 11, "700 to 1350 nm": 2.7}, "mean_interband_ε2_from_800_to_2500_nm": 40}, "structure": {"cell": {"a": 4.198, "b": 13.647, "c": 14.149}, "sites": [["Bi", "4c", 0, 0.0887, 0.25], ["Ge", "8f", 0, 0.3608, 0.0547], ["Te", "4a", 0, 0, 0], ["Te", "4c", 0, 0.4326, 0.25], ["Te", "8f", 0, 0.2699, 0.6224]], "relaxed_in": "r²SCAN+rVV10", "starting_structure": "a calculated one from the Alexandria database"}, "ground_state": {"method": "r²SCAN+rVV10", "program": "dft", "energy_above_hull_meV_per_atom": 127, "magnetic_order": "none"}, "notes_on_the_results": {"notes": ["The free electrons' plasma energy is 2.72 eV (2.4 along a, 2.2 along b and 3.5 along c). The plasmon is given for light polarised along c, where the crystal conducts best. That polarisation's ε₁ first rises through zero at 0.72 eV, but with an ε₂ of 33 that is too damped to count as a plasmon. The lowest zero that is sharp, or has little loss, is the plasmon at 16.94 eV.", "Up to 8 eV, the mean ε₂ of the transitions between bands has local peaks of 51 at 1.6 eV and 4.4 at 7.2 eV. For light polarised along c, the ε₂ of the transitions between bands is already over 1 at 0.3 eV, the lowest energy that is looked at, so no onset is given. A clear window, in which it stays under 1 just above the plasmon, is looked for only where the plasmon lies under 5 eV.", "At 633 nm, by axis, ε is −7.7 + 51i along a, −12 + 41i along b and −3.6 + 25i along c. Depending on the polarisation, it reflects 70% along a, 69% along b and 60% along c, a contrast of 10 points.", "The absorption of a small sphere of it in water has no strong, clear peak between 0.5 and 5 eV, but rises to 105 μm² per μm³ by 5 eV. The sphere's plasmon needs ε₁ near −3.5 and a small ε₂.", "From 0.3 eV, the lowest energy that is looked at, to 0.72 eV, ε₁ is negative for one polarisation and positive for another, and that is the widest of several such stretches. But to count as hyperbolic it has to be larger in size than ε₂ in both, and no such range is 0.05 eV wide. Within that stretch it comes nearest at 0.50 eV, where ε is 18 + 33i along a, 27 + 46i along b and −33 + 53i along c."]}, "run_times": {"this_property": ["r²SCAN+rVV10 single point with independent-particle optics (14 atoms, 225 k-points, 218 bands, k·p interpolation between the k-points): 64 s on 16 vCPUs (AMD EPYC)."]}}